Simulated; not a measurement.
{"formula": "ScPtAu2", "space_group": "P4mm", "property": "Bader charges", "method": {"name": "r²SCAN, with Bader's analysis of the density", "program": "our DFT code", "known_error": "In our tests on over 100 crystals, our DFT code's and VASP's mean charges of an element differed by 0.01 e in the median, and by about 0.3 e at most, in perchlorates, where our DFT code's match a calculation with all the electrons."}, "notes": ["Sites are numbered by element in the order of the structure's list, and are given only where an element's atoms differ by 0.05 e or more.", "A Bader charge is not an oxidation state: in a salt it's usually smaller, and in an alloy it also counts how the atoms share the space.", "Our own script averages the atoms' charges, and gives any maximum of the density on a bond between two like atoms of a non-metal or metalloid to those atoms.", "Electrons between the atoms, as in an electride, count as an atom's unless the density has a maximum there.", "The values leave out spin–orbit coupling."], "structure": {"cell": {"a": 3.527, "c": 5.649}, "sites": [["Sc", "1a", 0, 0, 0], ["Pt", "1b", 0.5, 0.5, 0.2281], ["Au", "1a", 0, 0, 0.4886], ["Au", "1b", 0.5, 0.5, 0.7304]], "relaxed_in": "r²SCAN", "starting_structure": "a calculated one from the Alexandria database"}, "values": {"mean_charges_e": {"Sc": 1.72, "Pt": -0.85, "Au": -0.43}, "charges_of_unlike_sites_e": {"Au1": -0.28, "Au2": -0.59}, "mean_basin_volumes_Å3": {"Sc": 9.9, "Pt": 21.1, "Au": 19.7}}, "ground_state": {"method": "r²SCAN", "program": "our DFT code", "energy_above_hull_meV_per_atom": 68, "magnetic_order": "none"}, "run_times": {"this_property": ["Our DFT code, r²SCAN single point with Bader charges (4 atoms, 3,042 k-points): 65 s on 4 vCPUs (Intel Xeon)."]}}